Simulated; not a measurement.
{"formula": "Ti4AuSnN2", "space_group": "P-6m2", "property": "electric field gradients and quadrupole couplings", "method": {"name": "r²SCAN", "program": "dft", "known_error": "These runs use's own PAW data, which differ from the ground state's."}, "notes": ["The gradients are for atoms at rest. Vzz is the tensor's principal value of largest size. A coupling is the size of eQVzz/h, for the isotope's tabulated quadrupole moment Q (Stone, IAEA, INDC(NDS)-0833, 2021). A site's number counts its element's sites in the structure's order.", "Spin–orbit coupling is left out, which can move the gradients at and beside Au and Sn. In our tests it moved some heavy elements' by next to nothing, and Bi's in Bi₂Se₃ by over half."], "caution": "Some of these results are doubtful; see the notes after them.", "structure": {"cell": {"a": 3.073, "c": 13.502}, "sites": [["Ti", "2g", 0, 0, 0.329], ["Ti", "2h", "1/3", "2/3", 0.1629], ["Au", "1a", 0, 0, 0], ["Sn", "1d", "1/3", "2/3", 0.5], ["N", "2i", "2/3", "1/3", 0.244]], "relaxed_in": "r²SCAN", "starting_structure": "a calculated one from the Open Quantum Materials Database"}, "values": {"sites": {"Ti1": {"Vzz_1e21_V_per_m2": 1.11, "asymmetry": 0.0, "isotope": "49Ti", "quadrupole_coupling_size_MHz": 6.62, "highest_NQR_line_MHz": 1.42}, "Ti2": {"Vzz_1e21_V_per_m2": 1.42, "asymmetry": 0.0, "isotope": "49Ti", "quadrupole_coupling_size_MHz": 8.49, "highest_NQR_line_MHz": 1.82}, "Au": {"Vzz_1e21_V_per_m2": -34.2, "asymmetry": 0.0, "Vzz_axis": "along c", "isotope": "197Au", "quadrupole_coupling_size_MHz": 453, "highest_NQR_line_MHz": 226}, "Sn": {"Vzz_1e21_V_per_m2": -29.5, "asymmetry": 0.0}, "N": {"Vzz_1e21_V_per_m2": -0.26, "asymmetry": 0.0, "isotope": "14N", "quadrupole_coupling_size_MHz": 0.131, "highest_NQR_line_MHz": 0.098}}}, "ground_state": {"method": "r²SCAN", "program": "dft", "energy_above_hull_meV_per_atom": 25, "magnetic_order": "none"}, "notes_on_the_results": {"notes": ["By Löwdin's projections in the DFT code, Au's d orbitals hold 9.59 electrons, and dxy + dx²−y² − (dxz + dyz)/2 − dz² is +0.08, with z along the axis of Vzz. These counts move charge from anions to cations, so they compare only between sites with like neighbours, and to about 0.03 electron. A positive imbalance makes Vzz more positive, but uneven p orbitals, which aren't counted, often outweigh it.", "The gradient at Au is less sure than the known error says. Those of linear gold(I) were 11 to 38% too small, and those of square-planar gold(III) up to 1.9 mm/s off, most of all where the measured one is near zero.", "At Ti1, Ti2, Sn and N, a coarser mesh of k-points may change the gradient by up to a quarter, or by 0.04 × 10²¹ V/m² where it is small."]}, "run_times": {"this_property": ["r²SCAN single point with electric field gradients (8 atoms, 4,374 k-points): 46 s on 4 vCPUs (Intel Xeon).", "r²SCAN single point with electric field gradients on a coarser k-mesh as a check (8 atoms, 2,205 k-points): 40 s on 4 vCPUs (Intel Xeon).", "r²SCAN single point (8 atoms, 1,024 k-points): 28 s on 4 vCPUs (AMD EPYC).", "Together these used 7.6 vCPU-minutes."]}}